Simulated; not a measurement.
{"formula": "Mn2Fe3", "space_group": "C2/c", "property": "electric field gradients and quadrupole couplings", "method": {"name": "r²SCAN", "program": "dft", "known_error": "In our tests on 74 crystals, none a known magnet or with a U, 83 quadrupole couplings lay typically 10% from the measured ones, but small ones can be far off, and in four salts with nearly degenerate d orbitals Fe's Mössbauer splittings were mostly 1.6 to 3 times too large."}, "notes": ["The gradients are for atoms at rest. Vzz is the tensor's principal value of largest size. A coupling is the size of eQVzz/h, for the isotope's tabulated quadrupole moment Q (Stone, IAEA, INDC(NDS)-0833, 2021). A site's number counts its element's sites in the structure's order.", "The gradients are those of the magnetic state, whose order, uneven filling of the orbitals or slight distortion can give a site a gradient or an asymmetry that the structure's symmetry forbids. Where it makes a site's atoms differ, the largest is given. An NQR line leaves out the hyperfine field of that order, which would split it.", "The remaining notes are on the crystal's structure and ground state.", "r²SCAN puts the magnetic metals Cr, Fe and Co too low in energy beside many of their compounds, so one that has been made can seem unstable, most of all where that element is among its competing phases.", "r²SCAN can give a metal moments that are too large, or that the real one lacks, and can choose the wrong order.", "r²SCAN's large moments on Mn made several metals' volumes over 5% too large in our tests."], "caution": "Some of these results are doubtful; see the notes after them.", "values": {"sites": {"Mn": {"Vzz_1e21_V_per_m2": -1.65, "asymmetry": 0.78, "Vzz_axis": "at 81° to its shortest bond (to Fe)", "isotope": "55Mn", "quadrupole_coupling_size_MHz": 13.2, "highest_NQR_line_MHz": 3.61}, "Fe1": {"Vzz_1e21_V_per_m2": -1.62, "asymmetry": 0.7}, "Fe2": {"Vzz_1e21_V_per_m2": -0.82, "asymmetry": 0.56}}}, "structure": {"cell": {"a": 9.131, "b": 4.805, "c": 6.607, "beta": 113.64}, "sites": [["Mn", "8f", 0.1019, 0.1466, 0.4534], ["Fe", "4e", 0, 0.6301, 0.25], ["Fe", "8f", 0.1953, 0.3584, 0.1444]], "relaxed_in": "r²SCAN", "starting_structure": "a calculated one from the Alexandria database"}, "ground_state": {"method": "r²SCAN", "program": "dft", "energy_above_hull_meV_per_atom": 175, "magnetic_order": "ferromagnetic"}, "notes_on_the_results": {"notes": ["By Löwdin's projections, Mn's d orbitals hold 5.74 electrons, and dxy + dx²−y² − (dxz + dyz)/2 − dz² is −0.03, with z along the axis of Vzz. These counts move charge from anions to cations, so they compare only between sites with like neighbours, and to about 0.03 electron. A positive imbalance makes Vzz more positive, but uneven p orbitals, which aren't counted, often outweigh it.", "At Fe1 and Fe2, a coarser mesh of k-points may change the gradient by up to a quarter, or by 0.04 × 10²¹ V/m² where it is small.", "The remaining notes are on the crystal's structure and ground state.", "Another structure of this formula, one built by analogy with a form of Fe₃Ni₂, in space group P4/mmm, lies 48 meV per atom below the crystal."]}, "run_times": {"this_property": ["r²SCAN single point with electric field gradients, 2 runs (10 atoms, spin-polarised): 90 s (1,521 k-points) and 4.4 min (3,200 k-points) on 16 vCPUs (AMD EPYC).", "r²SCAN single point (10 atoms, 700 k-points, spin-polarised): 51 s on 16 vCPUs (AMD EPYC).", "Together these used 1.8 vCPU-hours."]}}